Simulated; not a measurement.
{"formula": "C18H14O3", "space_group": "P-1", "property": "Bader charges", "method": {"name": "r²SCAN+rVV10, with Bader's analysis of the density", "program": "our DFT code", "known_error": "In our tests on over 100 crystals, our DFT code's and VASP's mean charges of an element differed by 0.01 e in the median, and by about 0.3 e at most, in perchlorates, where our DFT code's match a calculation with all the electrons."}, "notes": ["Sites are numbered by element in the order of the structure's list, and are given only where an element's atoms differ by 0.05 e or more.", "A Bader charge is not an oxidation state: in a salt it's usually smaller, and in an alloy it also counts how the atoms share the space.", "Our own script averages the atoms' charges, and gives any maximum of the density on a bond between two like atoms of a non-metal or metalloid to those atoms."], "caution": "The crystal's structure or ground state is in some doubt; see the notes after the results.", "values": {"mean_charges_e": {"C": 0.15, "H": 0.05, "O": -1.16}, "charges_of_unlike_sites_e": {"C1": 0.02, "C2": -0.01, "C3": 0.37, "C4": 0.47, "C5": -0.07, "C6": -0.03, "C7": 0.02, "C8": -0.02, "C9": 0.02, "C10": 0.01, "C11": 0.04, "C12": 0.0, "C13": -0.02, "C14": -0.03, "C15": 1.0, "C16": 1.02, "C17": 0.01, "C18": -0.02, "H1": 0.11, "H2": 0.02, "H3": 0.02, "H4": 0.0, "H5": 0.03, "H6": 0.1, "H7": 0.08, "H8": 0.02, "H9": 0.12, "H10": 0.05, "H11": 0.0, "H12": 0.05, "H13": 0.04, "H14": 0.04}, "mean_basin_volumes_Å3": {"C": 9.3, "H": 6.4, "O": 15.7}}, "structure": {"cell": {"a": 7.534, "b": 7.777, "c": 11.498, "alpha": 85.59, "beta": 87.09, "gamma": 66.87}, "sites": [["C", "2i", 0.0275, 0.2362, 0.4313], ["C", "2i", 0.0368, 0.7454, 0.3589], ["C", "2i", 0.0296, 0.6621, 0.8747], ["C", "2i", 0.0344, 0.691, 0.6842], ["C", "2i", 0.0799, 0.0741, 0.8674], ["C", "2i", 0.0909, 0.6722, 0.4736], ["C", "2i", 0.1283, 0.808, 0.1509], ["C", "2i", 0.1411, 0.099, 0.6588], ["C", "2i", 0.1571, 0.6635, 0.2531], ["C", "2i", 0.1973, 0.0804, 0.4502], ["C", "2i", 0.1984, 0.5248, 0.8424], ["C", "2i", 0.2014, 0.5428, 0.7169], ["C", "2i", 0.2071, 0.0282, 0.7775], ["C", "2i", 0.2551, 0.0151, 0.563], ["C", "2i", 0.2664, 0.5012, 0.4991], ["C", "2i", 0.328, 0.4342, 0.6287], ["C", "2i", 0.3482, 0.3887, 0.9199], ["C", "2i", 0.4146, 0.9026, 0.7959], ["H", "2i", 0.0383, 0.2949, 0.0418], ["H", "2i", 0.1177, 0.5503, 0.2271], ["H", "2i", 0.1293, 0.0171, 0.9546], ["H", "2i", 0.1956, 0.737, 0.0719], ["H", "2i", 0.2057, 0.8976, 0.1675], ["H", "2i", 0.2853, 0.0094, 0.3776], ["H", "2i", 0.3085, 0.5984, 0.2749], ["H", "2i", 0.3053, 0.409, 1.0115], ["H", "2i", 0.3895, 0.8944, 0.5752], ["H", "2i", 0.3745, 0.2447, 0.9016], ["H", "2i", 0.441, 0.8687, 0.889], ["H", "2i", 0.456, 0.7715, 0.7527], ["H", "2i", 0.4852, 0.4051, 0.9053], ["H", "2i", 0.5101, 0.97, 0.7601], ["O", "2i", 0.0726, 0.2359, 0.2208], ["O", "2i", 0.367, 0.4014, 0.4248], ["O", "2i", 0.4727, 0.2925, 0.6466]], "relaxed_in": "r²SCAN+rVV10", "starting_structure": "a measured one from the Crystallography Open Database"}, "ground_state": {"method": "r²SCAN+rVV10", "program": "our DFT code", "energy_above_hull_meV_per_atom": 215, "magnetic_order": "none"}, "notes_on_the_results": {"notes": ["The remaining notes are on the crystal's structure and ground state.", "Its volume ends 8% smaller than in the measured structure from which it began. The calculation leaves out thermal and zero-point expansion.", "In our tests on crystals of molecules, so narrow a gap in r²SCAN+rVV10 was typically 25 to 40% narrower than HSE06's, which may itself be too narrow."]}, "run_times": {"this_property": ["Our DFT code, r²SCAN+rVV10 single point with Bader charges (70 atoms, 75 k-points): 31 s on 16 vCPUs (AMD EPYC)."]}}